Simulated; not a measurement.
{"formula": "BiTaO4", "space_group": "Pnna", "property": "shifts of the vibrations at Γ with pressure", "method": {"name": "harmonic modes at Γ, from force constants by perturbation theory in r²SCAN, in cells with 2% less and more volume, with the shape and atoms relaxed", "program": "The DFT code, with our own scripts for the modes and their slopes", "known_error": "In our tests on 14 insulators without moments, half of 62 measured slopes, all under 10 cm⁻¹ per GPa, were met within 0.4, and nine in ten within 1.1."}, "notes": ["A Grüneisen parameter is −d ln ν/d ln V, and a slope is that times the frequency over the bulk modulus, both at zero pressure and 0 K.", "Under 50 cm⁻¹ neither a Grüneisen parameter nor a slope counts as a value, since a small error in the forces can change them much.", "In our tests, two codes' Grüneisen parameters differed by up to 0.15 for lines above 170 cm⁻¹, and mostly by up to 0.4 for those from 90 to 150, and none under 90 was compared. For a line near 90 cm⁻¹ that pressure softens fast, they were −5.9 and −4.4.", "Polar modes are taken at their transverse frequencies.", "The vibrations are calculated without spin–orbit coupling, which can shift them with such heavy atoms.", "The remaining notes are on the crystal's structure and ground state.", "With spin–orbit coupling a gap in r²SCAN is usually too narrow, so it needn't be nearer the real one than the gap without."], "values": {"highest_mode_slope_cm-1_per_GPa": 4.5, "highest_mode_gruneisen_parameter": 0.52, "least_gruneisen_parameter_of_modes_from_50_cm-1": -3.3, "modes": [{"frequency_cm-1": 29, "symmetry": "B2u", "allowed_in": "infrared", "gruneisen_parameter": null, "slope_cm-1_per_GPa": null, "kinetic_energy_and_motion": "Bi 67%, O 31%"}, {"frequency_cm-1": 40, "symmetry": "B2g", "allowed_in": "Raman", "gruneisen_parameter": null, "slope_cm-1_per_GPa": null, "kinetic_energy_and_motion": "Bi 65%, Ta 23%"}, {"frequency_cm-1": 63, "symmetry": "B3g", "allowed_in": "Raman", "gruneisen_parameter": 1.9, "slope_cm-1_per_GPa": 1.1, "kinetic_energy_and_motion": "Bi 98%"}, {"frequency_cm-1": 64, "symmetry": "Ag", "allowed_in": "Raman", "gruneisen_parameter": -0.2, "slope_cm-1_per_GPa": -0.1, "kinetic_energy_and_motion": "Ta 88%"}, {"frequency_cm-1": 75, "symmetry": "B3u", "allowed_in": "infrared", "gruneisen_parameter": -0.5, "slope_cm-1_per_GPa": -0.3, "kinetic_energy_and_motion": "Bi 51%, Ta 43%"}, {"frequency_cm-1": 78, "symmetry": "B2g", "allowed_in": "Raman", "gruneisen_parameter": 0.3, "slope_cm-1_per_GPa": 0.2, "kinetic_energy_and_motion": "Ta 58%, Bi 37%"}, {"frequency_cm-1": 84, "symmetry": "Au", "allowed_in": "neither Raman nor infrared", "gruneisen_parameter": 0.8, "slope_cm-1_per_GPa": 0.7, "kinetic_energy_and_motion": "Bi 94%"}, {"frequency_cm-1": 94, "symmetry": "B1u", "allowed_in": "infrared", "gruneisen_parameter": 1.2, "slope_cm-1_per_GPa": 1.1, "kinetic_energy_and_motion": "Ta 58%, Bi 38%"}, {"frequency_cm-1": 96, "symmetry": "B2g", "allowed_in": "Raman", "gruneisen_parameter": 0.0, "slope_cm-1_per_GPa": 0.0, "kinetic_energy_and_motion": "Bi 52%, Ta 45%"}, {"frequency_cm-1": 97, "symmetry": "B2u", "allowed_in": "infrared", "gruneisen_parameter": 1.2, "slope_cm-1_per_GPa": 1.1, "kinetic_energy_and_motion": "O 50%, Bi 34%, Ta 16%"}, {"frequency_cm-1": 100, "symmetry": "B1g", "allowed_in": "Raman", "gruneisen_parameter": 0.6, "slope_cm-1_per_GPa": 0.5, "kinetic_energy_and_motion": "Ta 43%, Bi 37%, O 19%"}, {"frequency_cm-1": 101, "symmetry": "B1g", "allowed_in": "Raman", "gruneisen_parameter": -3.1, "slope_cm-1_per_GPa": -3.0, "kinetic_energy_and_motion": "O 91%"}, {"frequency_cm-1": 103, "symmetry": "B2u", "allowed_in": "infrared", "gruneisen_parameter": -3.3, "slope_cm-1_per_GPa": -3.3, "kinetic_energy_and_motion": "O 68%, Bi 28%"}, {"frequency_cm-1": 136, "symmetry": "B3u", "allowed_in": "infrared", "gruneisen_parameter": 0.5, "slope_cm-1_per_GPa": 0.7, "kinetic_energy_and_motion": "O 52%, Bi 47%"}, {"frequency_cm-1": 143, "symmetry": "B3g", "allowed_in": "Raman", "gruneisen_parameter": -0.2, "slope_cm-1_per_GPa": -0.2, "kinetic_energy_and_motion": "Bi 98%"}, {"frequency_cm-1": 146, "symmetry": "Ag", "allowed_in": "Raman", "gruneisen_parameter": 0.9, "slope_cm-1_per_GPa": 1.3, "kinetic_energy_and_motion": "Bi 94%"}, {"frequency_cm-1": 151, "symmetry": "B2g", "allowed_in": "Raman", "gruneisen_parameter": -1.6, "slope_cm-1_per_GPa": -2.3, "kinetic_energy_and_motion": "O 90%"}, {"frequency_cm-1": 153, "symmetry": "B1g", "allowed_in": "Raman", "gruneisen_parameter": 1.0, "slope_cm-1_per_GPa": 1.4, "kinetic_energy_and_motion": "Ta 51%, Bi 31%, O 18%"}, {"frequency_cm-1": 157, "symmetry": "B1u", "allowed_in": "infrared", "gruneisen_parameter": -0.1, "slope_cm-1_per_GPa": -0.2, "kinetic_energy_and_motion": "Ta 47%, O 45%"}, {"frequency_cm-1": 158, "symmetry": "B3u", "allowed_in": "infrared", "gruneisen_parameter": 0.4, "slope_cm-1_per_GPa": 0.7, "kinetic_energy_and_motion": "Bi 49%, O 45%"}, {"frequency_cm-1": 186, "symmetry": "B2g", "allowed_in": "Raman", "gruneisen_parameter": 0.04, "slope_cm-1_per_GPa": 0.1, "kinetic_energy_and_motion": "Ta 37%, O 32%, Bi 31%"}, {"frequency_cm-1": 189, "symmetry": "B1u", "allowed_in": "infrared", "gruneisen_parameter": -0.26, "slope_cm-1_per_GPa": -0.5, "kinetic_energy_and_motion": "O 55%, Ta 45%"}, {"frequency_cm-1": 195, "symmetry": "B2u", "allowed_in": "infrared", "gruneisen_parameter": 0.3, "slope_cm-1_per_GPa": 0.6, "kinetic_energy_and_motion": "Ta 49%, O 40%"}, {"frequency_cm-1": 201, "symmetry": "B3g", "allowed_in": "Raman", "gruneisen_parameter": -0.08, "slope_cm-1_per_GPa": -0.1, "kinetic_energy_and_motion": "Ta 60%, O 39%"}, {"frequency_cm-1": 205, "symmetry": "Ag", "allowed_in": "Raman", "gruneisen_parameter": 0.05, "slope_cm-1_per_GPa": 0.1, "kinetic_energy_and_motion": "O 93%"}, {"frequency_cm-1": 209, "symmetry": "Au", "allowed_in": "neither Raman nor infrared", "gruneisen_parameter": 0.12, "slope_cm-1_per_GPa": 0.2, "kinetic_energy_and_motion": "Ta 75%, O 24%"}, {"frequency_cm-1": 219, "symmetry": "B1g", "allowed_in": "Raman", "gruneisen_parameter": 0.51, "slope_cm-1_per_GPa": 1.1, "kinetic_energy_and_motion": "Ta 66%, Bi 23%"}, {"frequency_cm-1": 229, "symmetry": "B2g", "allowed_in": "Raman", "gruneisen_parameter": -0.16, "slope_cm-1_per_GPa": -0.4, "kinetic_energy_and_motion": "O 65%, Ta 25%"}, {"frequency_cm-1": 239, "symmetry": "B3u", "allowed_in": "infrared", "gruneisen_parameter": -1.65, "slope_cm-1_per_GPa": -3.8, "kinetic_energy_and_motion": "O 91%"}, {"frequency_cm-1": 240, "symmetry": "Ag", "allowed_in": "Raman", "gruneisen_parameter": -1.71, "slope_cm-1_per_GPa": -3.9, "kinetic_energy_and_motion": "O 92%"}, {"frequency_cm-1": 243, "symmetry": "B3g", "allowed_in": "Raman", "gruneisen_parameter": 0.07, "slope_cm-1_per_GPa": 0.2, "kinetic_energy_and_motion": "O 94%"}, {"frequency_cm-1": 244, "symmetry": "B2u", "allowed_in": "infrared", "gruneisen_parameter": 0.2, "slope_cm-1_per_GPa": 0.5, "kinetic_energy_and_motion": "O 63%, Ta 33%"}, {"frequency_cm-1": 268, "symmetry": "B1g", "allowed_in": "Raman", "gruneisen_parameter": -0.15, "slope_cm-1_per_GPa": -0.4, "kinetic_energy_and_motion": "O 89%"}, {"frequency_cm-1": 276, "symmetry": "B2u", "allowed_in": "infrared", "gruneisen_parameter": 1.19, "slope_cm-1_per_GPa": 3.1, "kinetic_energy_and_motion": "O 54%, Ta 40%"}, {"frequency_cm-1": 286, "symmetry": "B1u", "allowed_in": "infrared", "gruneisen_parameter": 0.85, "slope_cm-1_per_GPa": 2.3, "kinetic_energy_and_motion": "O 94%"}, {"frequency_cm-1": 307, "symmetry": "B3u", "allowed_in": "infrared", "gruneisen_parameter": 0.55, "slope_cm-1_per_GPa": 1.6, "kinetic_energy_and_motion": "O 96%"}, {"frequency_cm-1": 312, "symmetry": "Au", "allowed_in": "neither Raman nor infrared", "gruneisen_parameter": -0.03, "slope_cm-1_per_GPa": -0.1, "kinetic_energy_and_motion": "O 92%"}, {"frequency_cm-1": 315, "symmetry": "B3g", "allowed_in": "Raman", "gruneisen_parameter": 1.14, "slope_cm-1_per_GPa": 3.4, "kinetic_energy_and_motion": "O 68%, Ta 31%"}, {"frequency_cm-1": 318, "symmetry": "Au", "allowed_in": "neither Raman nor infrared", "gruneisen_parameter": 1.23, "slope_cm-1_per_GPa": 3.7, "kinetic_energy_and_motion": "O 86%"}, {"frequency_cm-1": 340, "symmetry": "B1u", "allowed_in": "infrared", "gruneisen_parameter": 0.27, "slope_cm-1_per_GPa": 0.9, "kinetic_energy_and_motion": "O 94%"}, {"frequency_cm-1": 347, "symmetry": "B2u", "allowed_in": "infrared", "gruneisen_parameter": 0.22, "slope_cm-1_per_GPa": 0.7, "kinetic_energy_and_motion": "O 87%"}, {"frequency_cm-1": 349, "symmetry": "B2g", "allowed_in": "Raman", "gruneisen_parameter": 1.14, "slope_cm-1_per_GPa": 3.8, "kinetic_energy_and_motion": "O 97%"}, {"frequency_cm-1": 382, "symmetry": "Ag", "allowed_in": "Raman", "gruneisen_parameter": 0.79, "slope_cm-1_per_GPa": 2.9, "kinetic_energy_and_motion": "O 99%"}, {"frequency_cm-1": 402, "symmetry": "Au", "allowed_in": "neither Raman nor infrared", "gruneisen_parameter": 0.0, "slope_cm-1_per_GPa": 0.0, "kinetic_energy_and_motion": "O 99%"}, {"frequency_cm-1": 402, "symmetry": "B3g", "allowed_in": "Raman", "gruneisen_parameter": -0.01, "slope_cm-1_per_GPa": 0.0, "kinetic_energy_and_motion": "O 100%"}, {"frequency_cm-1": 411, "symmetry": "B1g", "allowed_in": "Raman", "gruneisen_parameter": 0.71, "slope_cm-1_per_GPa": 2.8, "kinetic_energy_and_motion": "O 89%"}, {"frequency_cm-1": 413, "symmetry": "B3u", "allowed_in": "infrared", "gruneisen_parameter": 0.92, "slope_cm-1_per_GPa": 3.6, "kinetic_energy_and_motion": "O 99%"}, {"frequency_cm-1": 423, "symmetry": "B3g", "allowed_in": "Raman", "gruneisen_parameter": 0.81, "slope_cm-1_per_GPa": 3.3, "kinetic_energy_and_motion": "O 99%"}, {"frequency_cm-1": 428, "symmetry": "Ag", "allowed_in": "Raman", "gruneisen_parameter": 0.25, "slope_cm-1_per_GPa": 1.0, "kinetic_energy_and_motion": "O 99%"}, {"frequency_cm-1": 429, "symmetry": "B2g", "allowed_in": "Raman", "gruneisen_parameter": 0.76, "slope_cm-1_per_GPa": 3.1, "kinetic_energy_and_motion": "O 99%"}, {"frequency_cm-1": 437, "symmetry": "B1g", "allowed_in": "Raman", "gruneisen_parameter": 0.38, "slope_cm-1_per_GPa": 1.6, "kinetic_energy_and_motion": "O 96%"}, {"frequency_cm-1": 449, "symmetry": "B1u", "allowed_in": "infrared", "gruneisen_parameter": 0.58, "slope_cm-1_per_GPa": 2.5, "kinetic_energy_and_motion": "O 98%; stretches Ta–O"}, {"frequency_cm-1": 509, "symmetry": "Au", "allowed_in": "neither Raman nor infrared", "gruneisen_parameter": 0.38, "slope_cm-1_per_GPa": 1.9, "kinetic_energy_and_motion": "O 95%"}, {"frequency_cm-1": 523, "symmetry": "B1u", "allowed_in": "infrared", "gruneisen_parameter": 1.24, "slope_cm-1_per_GPa": 6.2, "kinetic_energy_and_motion": "O 98%; stretches Ta–O"}, {"frequency_cm-1": 528, "symmetry": "B2u", "allowed_in": "infrared", "gruneisen_parameter": 1.2, "slope_cm-1_per_GPa": 6.0, "kinetic_energy_and_motion": "O 98%; stretches Ta–O"}, {"frequency_cm-1": 535, "symmetry": "B2g", "allowed_in": "Raman", "gruneisen_parameter": 1.18, "slope_cm-1_per_GPa": 6.0, "kinetic_energy_and_motion": "O 98%; stretches Ta–O"}, {"frequency_cm-1": 587, "symmetry": "B3u", "allowed_in": "infrared", "gruneisen_parameter": 0.61, "slope_cm-1_per_GPa": 3.4, "kinetic_energy_and_motion": "O 98%; stretches Ta–O"}, {"frequency_cm-1": 590, "symmetry": "Ag", "allowed_in": "Raman", "gruneisen_parameter": 0.63, "slope_cm-1_per_GPa": 3.5, "kinetic_energy_and_motion": "O 99%; stretches Ta–O"}, {"frequency_cm-1": 599, "symmetry": "Au", "allowed_in": "neither Raman nor infrared", "gruneisen_parameter": 1.07, "slope_cm-1_per_GPa": 6.1, "kinetic_energy_and_motion": "O 98%; stretches Ta–O"}, {"frequency_cm-1": 617, "symmetry": "B2g", "allowed_in": "Raman", "gruneisen_parameter": 1.42, "slope_cm-1_per_GPa": 8.3, "kinetic_energy_and_motion": "O 99%; stretches Ta–O"}, {"frequency_cm-1": 624, "symmetry": "B1u", "allowed_in": "infrared", "gruneisen_parameter": 1.08, "slope_cm-1_per_GPa": 6.5, "kinetic_energy_and_motion": "O 98%; stretches Ta–O"}, {"frequency_cm-1": 628, "symmetry": "B3g", "allowed_in": "Raman", "gruneisen_parameter": 1.14, "slope_cm-1_per_GPa": 6.8, "kinetic_energy_and_motion": "O 98%; stretches Ta–O"}, {"frequency_cm-1": 673, "symmetry": "B2u", "allowed_in": "infrared", "gruneisen_parameter": 0.77, "slope_cm-1_per_GPa": 4.9, "kinetic_energy_and_motion": "O 95%; stretches Ta–O"}, {"frequency_cm-1": 674, "symmetry": "B1g", "allowed_in": "Raman", "gruneisen_parameter": 0.89, "slope_cm-1_per_GPa": 5.7, "kinetic_energy_and_motion": "O 96%; stretches Ta–O"}, {"frequency_cm-1": 728, "symmetry": "B3u", "allowed_in": "infrared", "gruneisen_parameter": 0.78, "slope_cm-1_per_GPa": 5.4, "kinetic_energy_and_motion": "O 98%; stretches Ta–O"}, {"frequency_cm-1": 744, "symmetry": "B1g", "allowed_in": "Raman", "gruneisen_parameter": 0.82, "slope_cm-1_per_GPa": 5.8, "kinetic_energy_and_motion": "O 92%; stretches Ta–O"}, {"frequency_cm-1": 749, "symmetry": "Ag", "allowed_in": "Raman", "gruneisen_parameter": 0.88, "slope_cm-1_per_GPa": 6.3, "kinetic_energy_and_motion": "O 100%; stretches Ta–O"}, {"frequency_cm-1": 901, "symmetry": "Au", "allowed_in": "neither Raman nor infrared", "gruneisen_parameter": 0.51, "slope_cm-1_per_GPa": 4.4, "kinetic_energy_and_motion": "O 99%; stretches Ta–O"}, {"frequency_cm-1": 902, "symmetry": "B3g", "allowed_in": "Raman", "gruneisen_parameter": 0.52, "slope_cm-1_per_GPa": 4.5, "kinetic_energy_and_motion": "O 99%; stretches Ta–O"}], "bulk_modulus_GPa": 105, "percent_change_of_axes_for_1_percent_of_volume": {"a": 0.29, "b": 0.35, "c": 0.35}}, "structure": {"cell": {"a": 5.66, "b": 11.801, "c": 4.985}, "sites": [["Bi", "4c", 0.25, 0, 0.2209], ["Ta", "4d", 0.6361, 0.25, 0.25], ["O", "8e", 0.0849, 0.0977, 0.9123], ["O", "8e", 0.1435, 0.6959, 0.0058]], "relaxed_in": "r²SCAN", "starting_structure": "a measured one from the Crystallography Open Database"}, "ground_state": {"method": "r²SCAN", "program": "dft", "energy_above_hull_meV_per_atom": 0, "magnetic_order": "none"}, "notes_on_the_results": {"notes": ["A separate calculation of its harmonic spectrum, by frozen waves, found no imaginary mode at its own wavevectors.", "The remaining notes are on the crystal's structure and ground state.", "Without spin–orbit coupling, a wide gap in r²SCAN of an oxide of Bi is typically within about 10% of the measured edge of absorption."]}, "run_times": {"this_property": ["r²SCAN relaxation in a fixed cell, 8 runs (24 atoms, 120 k-points): from 13 s (1 step) to 33 s (5 steps) on 16 vCPUs (AMD EPYC), summing to 3.1 min.", "r²SCAN DFPT Γ-point phonons with their ground state, 3 runs (24 atoms, 24 k-points): 40 to 43 s each on 16 vCPUs (AMD EPYC), summing to 2.0 min.", "Together these used 82 vCPU-minutes."]}}